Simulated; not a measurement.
{"formula": "Mg2V3O8", "space_group": "C2/m", "property": "magnetic ground state among collinear orders", "method": {"name": "r²SCAN+U (U = 1 eV on V)", "program": "dft", "known_error": "On oxides and halides with a U in our tests, it told rightly whether a magnet has a net moment or is an antiferromagnet in 158 of 184, missed measured ordered moments by 0.3 μB on average, and gave an order to 10 of 11 that really have none. Its competing phases and elements may have used one too. Put on one zero, their energies agreed within 0.13 meV per atom in nine of ten, but about one magnetic run in fifty ended in another state."}, "notes": ["The moments are spins alone, and a site's is that within a sphere whose radius is about 0.4 of its atom's shortest bond.", "A label such as V2 counts that element's sites, in the structure's order.", "A U can give moments to a compound with one d electron that really has none, as it does the metal SrVO₃, and VO₂, whose ions really pair."], "caution": "Some of these results are doubtful; see the notes after them.", "structure": {"cell": {"a": 10.312, "b": 5.971, "c": 4.773, "beta": 110.72}, "sites": [["Mg", "4i", 0.2754, 0, 0.8456], ["V", "2a", 0, 0, 0], ["V", "4h", 0, 0.27, 0.5], ["O", "4i", 0.1065, 0, 0.4006], ["O", "4i", 0.3961, 0, 0.5834], ["O", "8j", 0.1165, 0.2238, 0.8932]], "relaxed_in": "r²SCAN+U (U = 1 eV on V)", "starting_structure": "a calculated one from the Alexandria database"}, "values": {"magnetic_order": "antiferromagnetic", "kind_of_order_is_decided_in_this_method": true, "net_moment_μB_per_formula_unit": 0.0, "site_moments_μB": {"V2": [0.76, -0.76], "V1": [0.81, -0.81], "O1": [0.04, -0.04]}, "list_of_orders": [{"order": "the ground state's order (spins opposed in all of the V2–V2 pairs at 2.75 Å and none of the V1–V2 pairs at 2.88 Å)", "energy_meV_per_magnetic_atom": -13.0}, {"order": "spins opposed in all of the V2–V2 pairs at 2.75 Å and all of the V1–V2 pairs at 2.88 Å", "energy_meV_per_magnetic_atom": -6.9}, {"order": "spins opposed in all of the V2–V2 pairs at 2.75 Å, half of the V1–V2 pairs at 2.88 Å and all of the V2–V2 pairs at 5.16 Å", "energy_meV_per_magnetic_atom": -6.4}, {"order": "parallel spins", "energy_meV_per_magnetic_atom": 0}]}, "ground_state": {"method": "r²SCAN+U", "program": "dft", "energy_above_hull_meV_per_atom": 55}, "notes_on_the_results": {"notes": ["By their coarse meshes of k-points, the list's energies can be several meV off.", "The crystal's relaxation began in space group P2 with 26 atoms in the primitive cell, and ended within 0.03 Å of the higher symmetry of space group C2/m.", "Another structure of this formula, one from the Materials Project in space group P31c, lies 12 meV per atom below the crystal.", "Spins are opposed in all of the V2–V2 pairs at 2.75 Å and in none of the V1–V2 pairs at 2.88 Å. The spins form (110) layers 1.4 to 2.3 Å apart, three up and three down.", "This is the lowest state found from 31 collinear starts. The list's distances and energies, per V, are from rougher runs with fewer k-points, on the structure relaxed from parallel spins. With the full k-points, this state lies 13.1 meV per V below parallel spins. Relaxing the crystal in its magnetic order failed or led to another order, so its structure is not its own minimum. The list leaves out further states, from −6.4 up.", "The electrons with a U may settle in several states, and this is the lowest that a search found in this cell."]}}